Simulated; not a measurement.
{"formula": "VFeSi2", "space_group": "Immm", "property": "magnetic ground state among collinear orders", "method": {"name": "r²SCAN", "program": "dft", "known_error": "On metals of V to Ni other than oxides and halides in our tests, it told rightly whether a magnet has a net moment or is an antiferromagnet in 82 of 96, made strong magnets' net moments 14% too large on average, and gave moments to 13 of 22 that have no magnetic order. Its competing phases and elements may have used any of our builds. Put on one zero, their energies agreed within 0.13 meV per atom in nine of ten, but about one magnetic run in fifty ended in another state."}, "notes": ["The moments are spins alone, and a site's is that within a sphere whose radius is about 0.4 of its atom's shortest bond.", "A label such as V1 counts that element's sites, in the structure's order.", "r²SCAN puts the magnetic metals Cr, Fe and Co too low in energy beside many of their compounds, so one that has been made can seem unstable, most of all where that element is among its competing phases.", "Plain r²SCAN's moments in the antiferromagnetic metals that we tested were about right where the measured ones are large, but 1 to 2 μB too high where those are about 2 μB or less. Plain r²SCAN also gives moments, small or large, to many metals that have no magnetic order."], "caution": "Some of these results are doubtful; see the notes after them.", "values": {"magnetic_order": "antiferromagnetic", "kind_of_order_is_decided_in_this_method": false, "net_moment_μB_per_formula_unit": 0.0, "site_moments_μB": {"V1": [1.16, -1.16], "V2": [0.83, -0.83, 0.54, -0.54], "Fe1": [0.1, -0.1], "Fe2": [1.6, -1.6, 1.33, -1.33]}, "list_of_orders": [{"order": "the ground state's order (spins opposed in none of the Fe2–Fe2 pairs at 2.42 Å, half of the Fe2–V1 pairs at 2.82 Å, none of the Fe2–V2 pairs at 2.84 Å and all of the V1–V1 pairs at 4.53 Å)", "energy_meV_per_magnetic_atom": -8.5}, {"order": "spins opposed in none of the Fe2–Fe2 pairs at 2.42 Å, half of the Fe2–V1 pairs at 2.82 Å, none of the Fe2–V2 pairs at 2.84 Å and none of the V1–V1 pairs at 4.53 Å", "energy_meV_per_magnetic_atom": -5.8}, {"order": "spins opposed in none of the Fe2–Fe2 pairs at 2.42 Å, half of the Fe2–V1 pairs at 2.82 Å, half of the Fe2–V2 pairs at 2.84 Å and none of the V1–V1 pairs at 4.53 Å", "energy_meV_per_magnetic_atom": -4.9}, {"order": "parallel spins on V1 and Fe2 with V2 opposed (0.3 to 1.0 μB on V)", "energy_meV_per_magnetic_atom": 0}, {"order": "spins opposed in all of the Fe2–Fe2 pairs at 2.42 Å, half of the Fe2–V1 pairs at 2.82 Å and none of the V1–V1 pairs at 4.53 Å (0.8 μB on only 1/3 of the V and 1.1 μB on Fe)", "energy_meV_per_magnetic_atom": 56}]}, "structure": {"cell": {"a": 4.839, "b": 7.489, "c": 15.959}, "sites": [["V", "4i", 0, 0, 0.1398], ["V", "8l", 0, 0.2611, 0.4098], ["Fe", "4g", 0, 0.2483, 0], ["Fe", "8k", 0.25, 0.25, 0.25], ["Si", "4e", 0.2603, 0, 0], ["Si", "4f", 0.2599, 0.5, 0], ["Si", "4i", 0, 0, 0.3029], ["Si", "4j", 0.5, 0, 0.203], ["Si", "8l", 0, 0.3448, 0.1336]], "relaxed_in": "r²SCAN", "starting_structure": "a calculated one from the Alexandria database"}, "ground_state": {"method": "r²SCAN", "program": "dft", "energy_above_hull_meV_per_atom": 35}, "notes_on_the_results": {"notes": ["By their coarse meshes of k-points, the list's energies can be several meV off.", "The magnetic order is undecided, since the lowest states are too close to rank with confidence. One of them has a net moment of 0.3 μB per formula unit, and the values are for another. Spins are parallel out to 2.82 Å, and opposed in half of the Fe2–V1 pairs at 2.84 Å and in none of the V2–V2 pairs at 2.88 Å.", "This is the lowest state found from 52 collinear starts. The list's distances and energies, per magnetic atom, are from rougher runs with fewer k-points, on the structure relaxed from parallel spins. With the two compared states relaxed and with the full k-points, this state lies 13.0 meV per magnetic atom below the state whose large V and Fe spins are parallel. The list leaves out further states, from −4.0 up. The atoms that count as magnetic here are all of the V and 2/3 of the Fe.", "In its magnetic order, a distortion strains the crystal by up to 0.2% and shifts atoms by up to 0.01 Å, which is averaged out in the structure that is given."]}}